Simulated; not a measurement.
{"formula": "K4Nb2S11", "space_group": "Pca2_1", "property": "relaxed structure and ground state", "method": {"name": "optB86b-vdW", "program": "VASP 6.6.1", "in_general": "The crystal is relaxed with density functional theory in VASP, a plane-wave PAW code, using optB86b-vdW, a nonlocal van der Waals functional, with spin. DFT starts from a learned potential's guess (PET-MAD or PET-OMat) where that lies near the starting structure, and from the starting structure too where the guess goes far. A few collinear magnetic orders are tried wherever a moment survives, and the relaxation keeps the starting symmetry unless such an order lowers it. All this is at 0 K, for perfectly ordered crystals, without zero-point energy, spin–orbit coupling or a Hubbard U. VASP gives the energies, forces and stresses, and our own optimiser moves the atoms and the cell, with the stress corrected for the finite cutoff."}, "structure": {"cell": {"a": 13.105, "b": 7.411, "c": 17.822}, "sites": [["K", "4a", 0.0369, 0.2109, 0], ["K", "4a", 0.0852, 0.1831, 0.2985], ["K", "4a", 0.2123, 0.8007, 0.1513], ["K", "4a", 0.2246, 0.6486, 0.899], ["Nb", "4a", 0.0624, 0.2585, 0.7457], ["Nb", "4a", 0.1215, 0.2033, 0.5576], ["S", "4a", 0.0191, 0.4712, 0.6424], ["S", "4a", 0.0206, 0.0219, 0.6505], ["S", "4a", 0.0477, 0.7607, 1.0033], ["S", "4a", 0.0626, 0.4027, 0.451], ["S", "4a", 0.085, 0.7452, 0.3099], ["S", "4a", 0.1023, 0.582, 0.7316], ["S", "4a", 0.1619, 0.0085, 0.7997], ["S", "4a", 0.1832, 0.2541, 0.8549], ["S", "4a", 0.1908, 0.9718, 0.4941], ["S", "4a", 0.2345, 0.4131, 0.0743], ["S", "4a", 0.2461, 0.2312, 0.6631]], "relaxed_in": "optB86b-vdW", "starting_structure": "a measured one from the Crystallography Open Database", "before_relaxation": {"space_group": "Pca2_1", "cell": {"a": 13.107, "b": 7.471, "c": 17.966}, "sites": [["K", "4a", 0.0452, 0.2098, 0], ["K", "4a", 0.0868, 0.179, 0.2975], ["K", "4a", 0.2196, 0.805, 0.1467], ["K", "4a", 0.2297, 0.6535, 0.8939], ["Nb", "4a", 0.0589, 0.259, 0.7413], ["Nb", "4a", 0.1165, 0.2082, 0.5527], ["S", "4a", 0.0139, 0.4718, 0.6401], ["S", "4a", 0.019, 0.0261, 0.6455], ["S", "4a", 0.0513, 0.7569, 0.9962], ["S", "4a", 0.0571, 0.4064, 0.4484], ["S", "4a", 0.084, 0.744, 0.3036], ["S", "4a", 0.0963, 0.5806, 0.7279], ["S", "4a", 0.1587, 0.0143, 0.7973], ["S", "4a", 0.179, 0.2597, 0.8488], ["S", "4a", 0.1853, 0.9848, 0.4884], ["S", "4a", 0.2408, 0.4174, 0.0695], ["S", "4a", 0.2427, 0.2385, 0.656]]}}, "values": {"volume_Å3_per_atom": 25.45, "density_g_per_cm3": 2.67, "formation_energy_eV_per_atom": -0.995, "band_gap_eV": 1.37, "least_direct_gap_eV": 1.37, "magnetic_order": "none"}, "measured": ["Measured at 293 K: a = 13.107 Å, b = 7.471 Å and c = 17.966 Å (European Journal of Solid State and Inorganic Chemistry 33, 527, 1996; COD 4030817). The relaxed volume is 1.6% smaller. In the measured cell, the relaxed fractional coordinates put every atom within 0.14 Å of its measured place."], "notes_on_the_results": {"notes": ["Relaxed K₄Nb₂S₁₁: space group Pca2_1, 68 atoms in the primitive cell, 25.45 Å³ per atom, 2.67 g/cm³", "Neighbours: K1 has 8 S at 3.24 to 3.76 Å [3 more S at 3.99 to 4.08 Å]. K2 has 8 S at 3.18 to 3.56 Å [3 more S at 4.02 to 4.06 Å]. K3 has 10 S at 3.20 to 3.87 Å [2 more S at 4.26 to 4.29 Å]. K4 has 8 S at 3.04 to 3.58 Å [1 more S at 3.89 Å]. Nb1 and Nb2 have 7 S (6 at 2.25 to 2.53 and 1 at 2.83 Å) [distorted NbS₇ pentagonal bipyramid]. S1 and S11 have 1 S at 2.09 Å, 2 Nb (1 at 2.49 to 2.50 and 1 at 2.83 Å) and 2 K at 3.24 to 3.64 Å. S2 has 2 Nb at 2.50 and 2.51 Å (87° apart) and 4 K (3 at 3.28 to 3.35 and 1 at 3.87 Å). S3, S4, S6, S8 and S10 have 1 S at 2.09 to 2.10 Å, 1 Nb at 2.43 to 2.53 Å (S–S–Nb 63 to 67°) and 3 K at 3.08 to 3.58 Å. S5 has 1 Nb at 2.25 Å and 4 K (3 at 3.04 to 3.31 and 1 at 3.76 Å). S7 has 1 S at 2.09 Å, 1 Nb at 2.46 Å (S–S–Nb 66°) and 4 K at 3.30 to 3.56 Å. S9 has 1 Nb at 2.25 Å and 3 K (1 at 3.14, 1 at 3.28 and 1 at 3.33 Å). The shortest Nb–Nb distance is 3.46 Å and K–Nb 3.85 Å.", "Formation energy: −0.995 eV per atom, from bcc K (space group Im-3m), bcc Nb (space group Im-3m) and orthorhombic S₈ (space group Fddd).", "Magnetism: no moments survive from a start with parallel spins.", "Band gap (optB86b-vdW): 1.37 eV, direct, at the zone-boundary point k = (0, 0.5, 0). The conduction bands are as low at a point near k = (0.33, 0.5, 0), to within 0.01 eV. Here k is in the reciprocal axes of the conventional cell."]}, "run_times": {"this_calculation": ["The learned potential PET-MAD, first guess at the structure, which DFT may not use (68 atoms): 13 s on 4 vCPUs (Intel Xeon).", "VASP, optB86b-vdW single point, 2 runs (68 atoms): 22 min (4 k-points, spin-polarised, light settings) and 24 min (16 k-points) on 32 vCPUs.", "The learned potential PET-OMat, finite-difference Hessian to precondition DFT's relaxation (68 atoms): 19 s on 4 vCPUs (Intel Xeon).", "VASP, optB86b-vdW relaxation (68 atoms, 4 k-points, 5 steps): 81 min on 32 vCPUs (Intel Xeon).", "VASP, optB86b-vdW single point with band energies (68 atoms, 6 k-points, bands at 58 k-points): 76 min on 32 vCPUs (AMD EPYC).", "Together these used 108 vCPU-hours."]}}